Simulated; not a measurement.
{"formula": "NpSnCl5", "space_group": "P2_1/m", "property": "refractive index and optical absorption", "method": {"name": "r²SCAN+rVV10 by independent particles, moved to HSE06's gap, without excitons, local fields, phonons or spin–orbit coupling", "program": "dft", "known_error": "We have no test on magnets, and in our tests on 54 other crystals with direct gaps over 1.2 eV, it missed the refractive index measured below the gap by 3% on average."}, "notes": ["In a magnet one shift for all transitions is crude, and those within an ion's own shell, which colour many such crystals, are missing. Local fields would lower the index and the absorption most for light polarised perpendicular to its layers. In our tests on four layered semiconductors, that index less the one within the layers was 0.2 to 0.6 too high, so a large birefringence may be half the real one, and a small one many times too small or of the wrong sign. With Np, spin–orbit coupling could lower the edge by anything from almost nothing to about 1.2 eV, and no value from this spectrum is corrected for that. If p, d or f levels of Np form a band edge, spin–orbit coupling mixes them, which can brighten a weak or forbidden transition, though not one that parity forbids, and can shrink the spread between polarisations. r²SCAN+rVV10 misplaces the f levels of Np, so the transitions from or to them are unreliable.", "Spin–orbit coupling, which is left out, splits a partly filled f shell, and may change the gap and this spectrum markedly.", "The onsets share the error of HSE06's gap. We have no test on such magnets, and in our tests on four magnetic dioxides of actinides HSE06 missed the measured gap by 0.3 eV on average.", "The remaining notes are on the crystal's structure and ground state.", "A partly filled 5f shell has several states in r²SCAN, and a calculation can end in one that is up to 0.1 eV per atom above the lowest, with another gap and another ranking of the magnetic orders.", "The ground state's moments on neptunium are the spins alone, without the orbital moments that spin–orbit coupling brings. The real moments on neptunium, and their order, may be quite different, or they may vanish.", "r²SCAN puts the filled 5f levels of neptunium too high and the empty ones too low, so the real gap may be much wider than r²SCAN's, as it was by 1.5 to 2 eV in our tests of three dioxides.", "With spin–orbit coupling a gap in r²SCAN+rVV10 is usually too narrow, so it needn't be nearer the real one than the gap without.", "r²SCAN+rVV10 can choose the wrong magnetic order, or give one to a crystal that really has none."], "values": {"refractive_index_at_long_wavelengths": 2.0, "electronic_permittivity": 4.0, "refractive_index_at_589_nm": 2.06, "refractive_index_at_589_nm_by_polarisation": {"at 41° from a": 2.0, "at 40° from c": 2.08, "along b": 2.11}, "birefringence_at_long_wavelengths": 0.089, "birefringence_at_589_nm": 0.108, "abbe_number": 20, "onset_of_direct_absorption_at_1_per_μm_eV": 3.16, "onset_above_band_gap_eV": 0.15, "onset_of_direct_absorption_at_10_per_μm_eV": 4.71, "direct_absorption_at_589_nm_per_μm": 0, "efficiency_of_an_ideal_solar_cell_0.5_μm_thick_by_direct_absorption_percent": 2.9}, "structure": {"cell": {"a": 7.155, "b": 4.271, "c": 12.705, "beta": 88.49}, "sites": [["Np", "2e", 0.0757, 0.25, 0.155], ["Sn", "2e", 0.5738, 0.25, 0.64], ["Cl", "2e", 0.1383, 0.25, 0.7752], ["Cl", "2e", 0.1465, 0.25, 0.3727], ["Cl", "2e", 0.4473, 0.25, 0.1704], ["Cl", "2e", 0.6557, 0.25, 0.4328], ["Cl", "2e", 0.817, 0.25, 0.9827]], "relaxed_in": "r²SCAN+rVV10", "starting_structure": "a calculated one from the Alexandria database"}, "ground_state": {"method": "r²SCAN+rVV10", "program": "dft", "energy_above_hull_meV_per_atom": 86, "magnetic_order": "antiferromagnetic"}, "notes_on_the_results": {"notes": ["Every transition is moved up by 1.21 eV, which makes the least direct gap 3.02 eV, as in HSE06. That is also its band gap, to within 0.02 eV.", "The transition across r²SCAN+rVV10's least direct gap is forbidden or nearly so: its Kane energy 2|p|²/m is under 0.01 eV. The first transition at that point whose mean Kane energy is 1 eV or more lies 2.86 eV higher.", "Some polarisation reaches 1 per μm at 3.13 eV, and at 3.31 eV all of them do, a spread of 0.18 eV. The first polarisation lies at 39° from a and the last at 42° from c, 84° apart.", "Up to 10 eV, the mean ε₂, smoothed by 0.1 eV, has peaks of 0.83 at 3.9 eV and 8.3 at 6.8 eV.", "Sunlight (AM1.5G) offers 1.8 mA/cm² above the band gap of 3.01 eV, of which a film 500 nm thick on a mirror, with no reflection at its front, absorbs 1.2. With only the radiative loss of a perfect absorber with that gap, a film's efficiency would be 2.9%."]}, "run_times": {"this_property": ["HSE06 single point with band energies, 2 runs (28 atoms, 12 k-points, bands at 7 k-points, spin-polarised): 25 to 26 min each on 32 vCPUs (Intel Xeon).", "PBEsol+U single point, 2 runs (28 atoms, 4 k-points, spin-polarised): 38 s to 1.7 min each on 4 vCPUs (Intel Xeon).", "PBEsol+U search for the lowest filling of the orbitals (28 atoms, 4 k-points, spin-polarised, light settings): 3.4 min on 4 vCPUs (Intel Xeon).", "r²SCAN+rVV10 single point with independent-particle optics, 2 runs (28 atoms, 48 k-points, spin-polarised): 3.2 min (1 k-point for the optics, 99 empty bands) and 2.0 h (186 empty bands, k·p interpolation between the k-points) on 16 vCPUs (Intel Xeon).", "Together these used 61 vCPU-hours."]}}